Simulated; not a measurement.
{"formula": "TiCo4Ge6", "space_group": "I-42m", "property": "orbital make-up of the electronic states", "method": {"name": "r²SCAN, with Löwdin's projections of the states", "program": "our DFT code", "known_error": "In our tests on 61 crystals, our DFT code and VASP agreed within 0.05 eV on a centre and 1 point on a share nine times in ten, but another choice of orbitals often changes a share by 10 to 60% of itself, and typically moves a centre by 0.1 eV, or by 0.3 for an early metal's d and 0.7 for a metal's p."}, "notes": ["Our DFT code projects the states on free atoms' orbitals, made orthogonal by Löwdin's method, and our own script averages over energy, so counts and shares are approximate.", "A shell's centre is the mean energy of the middle 80% of its filled states, over all its element's atoms, and its marks are the means around their 10% and 90% points. Its count includes its share of the bonds, so a formally empty shell has one too.", "Energies are from the Fermi level, and states are counted down to −12 eV, or −17 for Ti 3d, Ge 4s and Ge 4p. A shell may have gaps between its marks, so its centre is a mean and needn't be a level. Weight in a distant band can pull a mark far out, and the centre too.", "Densities of states are of both spins, and are converged to about 5%, except beside narrow peaks and in dips. Those at the Fermi level are averaged over about 0.1 eV, so beside a steep edge they take in its tail.", "The rest of the states lies in shells that aren't named, such as most elements' outer s, or in no orbital, as between the atoms. Most metals' empty p shells aren't projected on, so their neighbours' counts and shares take in part of that weight.", "The remaining notes are on the crystal's structure and ground state.", "r²SCAN puts the magnetic metals Cr, Fe and Co too low in energy beside many of their compounds, so one that has been made can seem unstable, most of all where that element is among its competing phases."], "structure": {"cell": {"a": 6.096, "c": 8.495}, "sites": [["Ti", "2a", 0, 0, 0], ["Co", "8i", 0.1877, 0.1877, 0.4271], ["Ge", "4c", 0, 0.5, 0], ["Ge", "8i", 0.1554, 0.1554, 0.7123]], "relaxed_in": "r²SCAN", "starting_structure": "a calculated one from the Alexandria database"}, "values": {"filled_shells": {"Ti 3d": {"electrons_per_atom": 2.8, "centre_eV": -2.17, "lower_mark_eV": -5.8, "upper_mark_eV": -0.2}, "Co 3d": {"electrons_per_atom": 8.0, "centre_eV": -2.31, "lower_mark_eV": -4.4, "upper_mark_eV": -1.1}, "Ge 4s": {"electrons_per_atom": 1.4, "centre_eV": -9.29, "lower_mark_eV": -12.0, "upper_mark_eV": -4.5}, "Ge 4p": {"electrons_per_atom": 2.8, "centre_eV": -4.24, "lower_mark_eV": -8.8, "upper_mark_eV": -1.5}}, "states_at_the_fermi_level_per_eV_per_atom": 0.49, "mean_states_per_eV_per_atom_in_ranges_from_the_fermi_level": {"−1.5 to 0 eV": 0.53, "−0.3 to 0 eV": 0.46, "0 to 0.3 eV": 0.62, "0 to 1.5 eV": 0.74}, "shares_at_the_fermi_level_percent": {"Co 3d": 50, "Ti 3d": 23, "Ge 4p": 21, "Ge 4s": 3, "the rest": 3}, "states_at_the_fermi_level_per_eV_per_atom_of_its_element": {"Ti 3d": 1.23, "Co 3d": 0.67, "Ge 4s": 0.028, "Ge 4p": 0.18}}, "ground_state": {"method": "r²SCAN", "program": "our DFT code", "energy_above_hull_meV_per_atom": 107, "magnetic_order": "none"}, "notes_on_the_results": {"notes": ["Within 1.5 eV of the Fermi level the density of states, per eV and atom and averaged over about 0.1 eV, is highest (1.81) at the lower end of that range. Within 1.5 eV of the Fermi level it is lowest (0.11) at −0.90 eV."]}, "run_times": {"this_property": ["Our DFT code, r²SCAN single point with density of states (11 atoms, 8×8×8 k-mesh, 15×15×15 k-mesh for the density of states): 88 s on 16 vCPUs (Intel Xeon)."]}}